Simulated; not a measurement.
{"formula": "Mn5Sb(PO4)6", "space_group": "P1", "property": "orbital make-up of the electronic states", "method": {"name": "r²SCAN+U (U = 1.7 eV on Mn), with Löwdin's projections of the states", "program": "our DFT code", "known_error": "In our tests on eleven compounds of Cr to Ni, VASP's U, which acts on other orbitals than our DFT code's, gave the d states 1 to 9 points more of the valence edge, in one made the lowest empty state another band's, and moved the d states' centre up by up to 0.4 eV and the anion's p down by up to 0.6 in the five where those were compared, while another choice of orbitals often changes a share by 10 to 60% of itself."}, "notes": ["Our DFT code projects the states on free atoms' orbitals, made orthogonal by Löwdin's method, and our own script averages over energy, so counts and shares are approximate.", "A shell's centre is the mean energy of the middle 80% of its filled states, over all its element's atoms, and its marks are the means around their 10% and 90% points. Its count includes its share of the bonds, so a formally empty shell has one too.", "Energies are from the valence-band top, and states are counted down to −12 eV, or −17 for Sb 5s. A shell may have gaps between its marks, so its centre is a mean and needn't be a level. Weight in a distant band can pull a mark far out, and the centre too.", "The U lowers the filled states of the shell that it acts on and raises the empty ones, so these figures depend on its size.", "The shares of the highest filled and the lowest empty state are means over any states that are degenerate with them. Those within 0.3 eV can differ, since a flatter band nearby can outweigh that state.", "The rest of the states lies in shells that aren't named, such as most elements' outer s, or in no orbital, as between the atoms. Most metals' empty p shells aren't projected on, so their neighbours' counts and shares take in part of that weight.", "These states are calculated without spin–orbit coupling, which would split Sb 5p.", "The remaining notes are on the crystal's structure and ground state.", "In our tests on oxides of divalent Mn or Ni, the gap in r²SCAN with a U was mostly too narrow, by up to 1.8 eV.", "r²SCAN+U can choose the wrong magnetic order, or give one to a crystal that really has none.", "With a U, an order of the d orbitals can distort a crystal far more than it really does."], "caution": "Some of these results are doubtful; see the notes after them.", "values": {"filled_shells": {"Mn 3d": {"electrons_per_atom": 5.0, "centre_eV": -3.23, "lower_mark_eV": -6.3, "upper_mark_eV": -0.9}, "Sb 5s": {"electrons_per_atom": 0.7, "centre_eV": -11.32, "lower_mark_eV": -12.1, "upper_mark_eV": -5.5}, "Sb 5p": {"electrons_per_atom": 1.1, "centre_eV": -8.07, "lower_mark_eV": -10.1, "upper_mark_eV": -4.2}, "P 3p": {"electrons_per_atom": 1.0, "centre_eV": -6.03, "lower_mark_eV": -8.0, "upper_mark_eV": -3.0}, "O 2p": {"electrons_per_atom": 5.0, "centre_eV": -3.89, "lower_mark_eV": -7.6, "upper_mark_eV": -1.4}}, "shares_within_0.3_eV_of_the_valence_band_top_percent": {"O 2p": 49, "Mn 3d": 44, "P 3p": 1, "the rest": 5}, "shares_within_0.3_eV_of_the_conduction_band_bottom_percent": {"Mn 3d": 59, "O 2p": 29, "P 3p": 2, "the rest": 10}, "shares_of_the_highest_filled_state_percent": {"O 2p": 53, "Mn 3d": 41, "P 3p": 1, "the rest": 6}, "shares_of_the_lowest_empty_state_percent": {"Mn 3d": 56, "O 2p": 27, "Sb 5s": 3, "P 3p": 2, "the rest": 11}, "other_spins_edge_below_the_valence_band_top_eV": 0.07, "other_spins_edge_above_the_conduction_band_bottom_eV": 0.03, "top_and_bottom_have_opposite_spins": true}, "structure": {"cell": {"a": 8.451, "b": 8.54, "c": 8.564, "alpha": 60.62, "beta": 88.5, "gamma": 60.38}, "sites": [["Mn", "1a", 0, 0, 0], ["Mn", "1a", 0.0505, 0.3195, 0.3314], ["Mn", "1a", 0.1347, 0.5838, 0.7086], ["Mn", "1a", 0.5657, 0.2953, 0.8498], ["Mn", "1a", 0.6308, 0.5768, 0.2082], ["Sb", "1a", 0.499, 0.003, 0.4962], ["P", "1a", 0.3155, 0.4987, 0.3992], ["P", "1a", 0.3162, 0.788, 0.8123], ["P", "1a", 0.3262, 0.0703, 0.1062], ["P", "1a", 0.8162, 0.7965, 0.8942], ["P", "1a", 0.8228, 0.0884, 0.3041], ["P", "1a", 0.8249, 0.496, 0.6069], ["O", "1a", 0.1341, 0.9192, 0.8461], ["O", "1a", 0.1394, 0.0999, 0.0526], ["O", "1a", 0.1398, 0.695, 0.2453], ["O", "1a", 0.3067, 0.9651, 0.6156], ["O", "1a", 0.3082, 0.1055, 0.2757], ["O", "1a", 0.3085, 0.304, 0.4228], ["O", "1a", 0.3209, 0.6205, 0.7836], ["O", "1a", 0.3247, 0.4662, 0.5932], ["O", "1a", 0.3544, 0.2397, 0.9555], ["O", "1a", 0.4965, 0.669, 0.9569], ["O", "1a", 0.4994, 0.8477, 0.1767], ["O", "1a", 0.5036, 0.4666, 0.3665], ["O", "1a", 0.6286, 0.1188, 0.334], ["O", "1a", 0.6377, 0.9217, 0.7302], ["O", "1a", 0.6406, 0.7243, 0.534], ["O", "1a", 0.7849, 0.3381, 0.757], ["O", "1a", 0.8002, 0.9741, 0.9116], ["O", "1a", 0.8099, 0.1125, 0.1131], ["O", "1a", 0.8157, 0.6267, 0.0797], ["O", "1a", 0.8242, 0.2788, 0.2822], ["O", "1a", 0.8524, 0.4676, 0.4438], ["O", "1a", 0.9894, 0.8831, 0.461], ["O", "1a", 0.9967, 0.4779, 0.6831], ["O", "1a", 0.9986, 0.6741, 0.8584]], "relaxed_in": "r²SCAN+U (U = 1.7 eV on Mn)", "starting_structure": "a calculated one from the Materials Project"}, "ground_state": {"method": "r²SCAN+U", "program": "our DFT code", "energy_above_hull_meV_per_atom": 39, "magnetic_order": "ferrimagnetic"}, "notes_on_the_results": {"notes": ["What a shell has below the lowest energy that is counted, as in the 2s bands of N, O and F, is left out, so its count can be short. That limit may run through a band here, so the marks and centres of Sb 5p may depend on it.", "The remaining notes are on the crystal's structure and ground state.", "The crystal's relaxation began in space group R3 with 36 atoms in the primitive cell, and didn't keep that symmetry.", "The electrons with a U may settle in several states, and this is the lowest that a search found in this cell."]}, "run_times": {"this_property": ["Our DFT code, r²SCAN+U single point with density of states (36 atoms, 4×4×4 k-mesh, 576-point k-mesh for the density of states, spin-polarised): 7.3 min on 16 vCPUs (AMD EPYC)."]}}